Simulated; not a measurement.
{"formula": "HgCl", "space_group": "I4/mmm", "property": "a first look at the phonon spectrum and its stability", "method": {"name": "harmonic phonons in a learned potential, starting from the crystal as relaxed in r²SCAN+rVV10", "program": "the learned potential PET-MAD", "settings": {"potential": "PET-MAD"}, "run_in": "PET-MAD", "by_quantity": ["standard entropy: PET-MAD, harmonic, on a structure that the potential relaxed and DFT didn't, at 298 K", "heat capacity: PET-MAD, harmonic, at constant volume, on a structure that the potential relaxed and DFT didn't, at 298 K", "highest phonon at Γ without LO–TO splitting: PET-MAD, harmonic, on a structure that the potential relaxed and DFT didn't"], "in_general": "The potential, and not DFT, relaxes the crystal. Force constants come from moving each atom in a supercell. A potential has no electric fields or spins, so the LO–TO splitting is missing. In PET-MAD, 14 of 217 non-magnetic crystals known at room temperature have imaginary modes, and nine in ten of the stable ones' entropies lie within 8% of measured ones (CRC Handbook; Robie and Hemingway, 1995). The potential gives the forces, and no DFT is run. Our own scripts relax the crystal, and find the force constants and frequencies at the calculated wavevectors. phonopy interpolates, and the scripts sum over its modes.", "caveats": ["The potential has no electric fields, so a polar insulator's LO–TO splitting is missing, and the top of its spectrum may be too low. PET-MAD learned no dispersion forces, so the low modes that move whole layers, chains or molecules are unsure."]}, "notes": ["Harmonic phonons in the learned potential PET-MAD, which learned r²SCAN, from moving each atom in a supercell at least 18 Å across. The potential itself relaxed the crystal, to 28.31 Å³ per atom, and every value here is for that structure, which DFT didn't relax. The potential has no electric fields, so a polar insulator's LO–TO splitting is missing, and the top of its spectrum may be too low. PET-MAD learned no dispersion forces, so the low modes that move whole layers, chains or molecules are unsure.", "Dispersion: every mode's frequency in cm⁻¹ along three lines from Γ, in the reciprocal axes of the conventional cell, up to the wave that doubles the primitive cell. A point with * is interpolated."], "caution": "Some of these results are doubtful; see the notes after them.", "structure": {"cell": {"a": 4.411, "c": 11.014}, "sites": [["Hg", "4e", 0, 0, 0.1161], ["Cl", "4e", 0, 0, 0.3389]], "relaxed_in": "r²SCAN+rVV10", "starting_structure": "a measured one from the Crystallography Open Database"}, "values": {"has_no_imaginary_phonon_by_a_learned_potential": true, "lowest_optical_phonon_at_Γ_(negative_if_imaginary)_by_a_learned_potential_in_cm⁻¹": 43, "highest_phonon_at_Γ_without_the_LO_shift_by_a_learned_potential_in_cm⁻¹": 268, "lowest_phonon_among_the_waves_that_double_the_cell_(negative_if_imaginary)_by_a_learned_potential_in_cm⁻¹": 6, "most_imaginary_phonon_(negative_or_0_if_there_is_none)_by_a_learned_potential_in_cm⁻¹": 0, "top_of_the_phonon_spectrum_by_a_learned_potential_in_cm⁻¹": 298, "mean_phonon_frequency_by_a_learned_potential_in_cm⁻¹": 108, "ratio_of_the_lowest_phonon_gap's_upper_edge_to_its_lower_(1_if_there_is_no_gap)_by_a_learned_potential": 1.43, "zero-point_energy_by_a_learned_potential_in_meV_per_atom": 20.0, "vibrational_entropy_at_298_K_by_a_learned_potential_in_J/(K·mol_of_atoms)": 48.9, "harmonic_heat_capacity_at_298_K_by_a_learned_potential_in_J/(K·mol_of_atoms)": 24.1}, "notes_on_the_results": {"notes": ["Stability: no mode is imaginary at the wavevectors that were calculated, and the interpolation finds none between them, though it can miss a weak instability to a uniform strain. But the mode of 6 cm⁻¹ at q = (1/2, 1/2, 0) is within the calculation's noise of zero, and so might be imaginary. Here q is in the reciprocal axes of the conventional cell.", "At Γ the optical modes are at 43 (×2), 70 (×2), 130 (×2), 154, 224 and 268 cm⁻¹. The whole spectrum's top is 298 cm⁻¹.", "On the zone's boundary, where a wave doubles the cell, the lowest mode at each point is 6 cm⁻¹ at q = (1/2, 1/2, 0), 28 cm⁻¹ at q = (1/2, 0, 1/2) and 30 cm⁻¹ at q = (0, 0, 1). The softest has 74% of its kinetic energy on Hg and 26% on Cl, and moves the atoms mostly perpendicular to c. Cl moves furthest.", "Branches, with each element's share of their kinetic energy: 10 from 0 to 156 cm⁻¹ (56% Hg, 44% Cl); 2 from 224 to 298 cm⁻¹ (78% Cl, 22% Hg). The gap between them is 68 cm⁻¹ wide, and the frequency of its upper edge is 1.43 times that of its lower edge.", "The mean frequency is 108 cm⁻¹. By element it is 70 for Hg and 146 for Cl. At 298 K the root-mean-square displacement along one axis, averaged over all directions, is 0.180 Å for Hg and 0.191 Å for Cl. No displacement here counts as a value, and each may be far off, since they rest on a mode that is too near zero beside the calculation's noise.", "The zero-point energy is 20.0 meV per atom, and the vibrational free energy, with it, is −71 meV per atom at 298 K, −254 at 600 K and −557 at 1000 K. At 298 K the entropy is 48.9 and the heat capacity at constant volume 24.1 J/(K·mol of atoms), which is 97% of 3R. These leave out anharmonicity, thermal expansion and any part of the electrons or spins.", "Along (ζ, 0, 0), ζ = 0: 0 (×3), 43 (×2), 70 (×2), 130 (×2), 154, 224, 268; ζ = 1/4: 19, 21, 28, 44, 49, 87, 120, 128, 128, 155, 227, 269; ζ = 1/2: 28, 35, 43, 44, 53, 111, 114, 119, 124, 156, 235, 275; ζ = 3/4: 30, 39, 41, 41, 50, 87, 96, 122, 122, 153, 242, 287; ζ = 1: 30 (×2), 37 (×2), 56, 68 (×2), 124 (×2), 150, 245, 298.", "Along (ζ, ζ, 0), ζ = 0: as above; ζ = 1/8*: 5, 14, 25, 44, 46, 73, 105, 126, 132, 154, 225, 268; ζ = 1/4: 6, 25, 40, 46, 49, 68, 111, 127, 136, 155, 230, 270; ζ = 3/8*: 6, 32, 41, 47 (×2), 64, 82, 129, 140, 154, 234, 273; ζ = 1/2: 6, 35, 38, 42, 48, 62, 65, 132, 142, 151, 235, 274.", "Along (0, 0, ζ), ζ = 0: as above; ζ = 1/4*: 8 (×2), 29, 44 (×2), 70 (×2), 129 (×2), 149, 246, 265; ζ = 1/2: 17 (×2), 43 (×2), 43, 69 (×2), 127 (×2), 149, 256, 280; ζ = 3/4*: 25 (×2), 40 (×2), 50, 68 (×2), 125 (×2), 152, 248, 296; ζ = 1: 30 (×2), 37 (×2), 56, 68 (×2), 124 (×2), 150, 245, 298."]}, "run_times": {"this_calculation": ["The learned potential PET-MAD, relaxation, and finite-displacement phonons in a supercell (256 atoms, 24 displacements): 38 s on 4 vCPUs (AMD EPYC).", "phonopy, phonon spectrum and thermal properties from given force constants (4 atoms): 1 s on 4 vCPUs (AMD EPYC).", "phonopy, phonon dispersion from given force constants (4 atoms): 2 s on 4 vCPUs (AMD EPYC).", "Together these used 2.7 vCPU-minutes."]}}